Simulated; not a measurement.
{"formula": "Gd2O3", "space_group": "Ia-3", "property": "the f ion's valence, multiplet and levels, and the gap that they leave", "method": {"name": "the Hubbard-I limit, starting from the crystal as relaxed in r²SCAN", "program": "Elk 10.2.4; Quantum ESPRESSO 7.5 for the free ion's tabulated level and orbital", "run_in": "PBEsol", "as_run": ["Hubbard-I limit, from all-electron PBEsol without spin in Elk, with Gd's 4f electrons held in its core. The model omits their mixing with the bands, and their crystal field. The count is changed on every Gd at once, so a dilute one's levels may differ."], "by_quantity": ["effective moment of the f ion: the free ion's multiplets, at 300 K", "position of the lowest empty 4f level, valence of the f ion: Hubbard-I limit"], "in_general": "All-electron PBEsol holds the f electrons in the core. Half an electron more or fewer gives the energy to gain or lose one. The free ion's multiplets are added, scaled to the lanthanides' measured spectra and ionisation energies (NIST). Mixing, crystal field and relaxation are left out. The loss energy is within 0.4 eV of EuO's and Ce₂O₃'s measured gaps, the gain energy 1 eV under Eu₂O₃'s (arXiv:1203.6771, cond-mat/0503667). Elk gives the crystal's levels, Quantum ESPRESSO the free ion's level and orbital, and TRIQS its multiplets. Our own scripts integrate the orbital's repulsion, add these up and choose the valence.", "caveats": ["PBEsol puts the filled bands too high.", "The f level, and any gap that it sets, moves by about 0.3 eV with the size of the sphere in which the f electrons are held."]}, "notes": ["Hubbard-I limit, from all-electron PBEsol without spin in Elk, with Gd's 4f electrons held in its core. The model omits their mixing with the bands, and their crystal field. The count is changed on every Gd at once, so a dilute one's levels may differ.", "The free ion's ground multiplet is ⁸S7/2, with g = 1.99 and a saturated moment of 7.0 μB, and the next lies 3.7 eV higher. Its effective moment at 300 K is 7.9 μB."], "values": {"f_ion's_valence_in_the_Hubbard-I_limit": 3, "energy_to_lift_an_f_electron_into_the_empty_bands_in_the_Hubbard-I_limit_in_eV": 9.0, "energy_to_bring_an_electron_from_the_filled_bands_into_the_f_shell_in_the_Hubbard-I_limit_in_eV": 8.2, "gap_in_the_Hubbard-I_limit_where_it_is_zero_or_a_4f_level_sets_it_in_eV": null, "PBEsol_gap_of_the_bands_other_than_f_at_the_valence_in_the_Hubbard-I_limit_in_eV": 3.6, "free_f_ion's_effective_moment_at_300_K_in_μB": 7.9}, "structure": {"cell": {"a": 10.801}, "sites": [["Gd", "8a", 0, 0, 0], ["Gd", "24d", 0.2813, 0, 0.25], ["O", "48e", 0.0993, 0.1408, 0.6292]], "relaxed_in": "r²SCAN", "starting_structure": "a measured one from the Crystallography Open Database"}, "notes_on_the_results": {"notes": ["Gd is trivalent here, with seven 4f electrons. For each Gd, it would cost 9.0 eV to lift one into the empty bands and 8.2 eV to bring one in from the filled bands.", "With trivalent Gd, the other bands have a gap of 3.6 eV, which PBEsol usually makes 1 to 2 eV too small. PBEsol puts the filled bands too high. With Eu³⁺ filling the cells of 15 hosts, the cost of gaining an electron came out 0.2 to 2 eV under the peak of its charge-transfer absorption in them (Dorenbos, J. Mater. Chem. C 11, 8129, 2023), and least so beside Ti, V or S. The 4f levels lie outside that gap, though they may lie just inside the true one.", "Before rounding, the two costs add up to 17.2 eV. Of that, 3.6 eV is the bands' gap, and +5.1 eV comes from Hund's rules and spin–orbit coupling. The other 8.5 eV is mostly the screened repulsion U between evenly spread 4f electrons, and partly the Fermi level's shift as the other bands fill or empty.", "Leaving the ion in an excited multiplet gives further strong peaks, which cost up to 0.6 eV more in photoemission (for the strongest peak)."]}, "run_times": {"this_calculation": ["Elk, PBEsol all-electron ground state with f electrons in the core, 3 runs (40 atoms): 27 to 40 min each on 16 vCPUs (AMD EPYC), summing to 94 min."]}}